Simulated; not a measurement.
{"formula": "Eu2FeH6", "space_group": "Fm-3m", "property": "relaxed structure and formation energy", "method": {"name": "r²SCAN", "program": "dft", "known_error": "On compounds other than oxides and halides in our tests, it missed measured formation enthalpies by 0.06 eV per atom and volumes by 1.6% on average. Its competing phases and elements may have used one too. Put on one zero, their energies agreed within 0.13 meV per atom in nine of ten, but about one magnetic run in fifty ended in another state."}, "notes": ["A learned potential took the relaxation's first steps, and DFT finished it. No distortion of lower symmetry was looked for, except any that an order of spins or orbitals brings, so the crystal may be unstable against one.", "The hull is built from a list of measured and predicted phases of these elements, in the same method. Most of those were relaxed by a learned potential and then loosely by DFT, which in a few left the potential's cell as it was.", "In our tests the cohesive energies of 22 transition metals missed by 0.4 eV per atom on average, and a compound carries its elements' errors in proportion.", "The formation energy leaves out zero-point energy, which matters with so much hydrogen.", "Our list of phases has no other structure of this formula, so none was compared.", "r²SCAN can make the volume of a compound of divalent Eu 5% too small.", "r²SCAN can choose the wrong magnetic order, or give one to a crystal that really has none."], "structure": {"cell": {"a": 7.264}, "sites": [["Eu", "8c", 0.25, 0.25, 0.25], ["Fe", "4a", 0, 0, 0], ["H", "24e", 0.2225, 0, 0]], "relaxed_in": "r²SCAN", "before_relaxation": {"source": "a calculated one from the Materials Project", "space_group": "Fm-3m", "cell": {"a": 7.27}, "sites": [["Eu", "8c", 0.25, 0.25, 0.25], ["Fe", "4a", 0, 0, 0], ["H", "24e", 0.2223, 0, 0]]}}, "values": {"formation_energy_eV_per_atom": -0.578, "energy_above_hull_meV_per_atom": 0, "cohesive_energy_eV_per_atom": 3.14, "band_gap_eV": 0.11, "gap_is_direct": false, "least_direct_gap_eV": 0.14, "density_g_per_cm3": 6.34, "volume_Å3_per_atom": 10.65, "magnetic_order": "ferromagnetic", "kind_of_order_is_decided_in_this_method": true, "net_moment_μB_per_formula_unit": 14.0, "dimensions_of_bonding": 3, "is_polar": false, "nearest_neighbours_Å": {"Fe–H": 1.62, "Eu–H": 2.58}, "neighbours": {"Eu": "12 H at 2.58 Å, 4 Fe at 3.15 Å and 6 Eu at 3.63 Å [EuH₁₂ cuboctahedron]", "Fe": "6 H at 1.62 Å and 8 Eu at 3.15 Å [FeH₆ octahedron]", "H": "1 Fe at 1.62 Å and 4 Eu at 2.58 Å"}, "lowest_mixture_of_other_formulas": [{"formula": "Eu2H5", "space_group": "I4_1/amd", "share_of_atoms": 0.778, "formation_energy_eV_per_atom": -0.592, "structure_is_by_analogy": true}, {"formula": "Fe", "share_of_atoms": 0.111}, {"formula": "H2", "share_of_atoms": 0.111}], "energy_above_that_mixture_meV_per_atom": -118}, "notes_on_the_results": {"notes": ["Through its 12 H, Eu shares faces with 6 Eu and 4 Fe, and corners with 12 Eu. Through its 6 H, Fe shares faces with 8 Eu.", "The formation energy is relative to distorted bcc Eu (antiferromagnetic in r²SCAN), ferromagnetic bcc Fe and H₂ molecules.", "The relaxed crystal is itself among the listed phases, one from the Materials Project, and the Materials Project or the COD lists a sample in its space group.", "The band gap is indirect, from W to X. Both edges of the gap belong to the majority spin. The least direct gap within one spin lies at X. r²SCAN puts europium's filled 4f states too high, so the real gap may be much wider than r²SCAN's."]}, "run_times": {"relaxation_and_ground_state": ["r²SCAN single point, 13 runs (spin-polarised): from 5 s (9 atoms, 6×6×6 k-mesh, light settings) to 13 s (18 atoms, 108 k-points, light settings) on 4 vCPUs (AMD EPYC), summing to 1.8 min.", "r²SCAN single point, 6 runs (spin-polarised): from 6 s (18 atoms, 216 k-points, light settings) to 21 s (36 atoms, 128 k-points) on 16 vCPUs (AMD EPYC), summing to 65 s.", "r²SCAN relaxation (9 atoms, 6×6×6 k-mesh, spin-polarised, 5 steps): 10 s on 4 vCPUs (AMD EPYC).", "r²SCAN relaxation, 2 runs (spin-polarised): 15 s (18 atoms, 256 k-points, 6 steps) and 34 s (36 atoms, 128 k-points, 7 steps) on 16 vCPUs (AMD EPYC).", "r²SCAN single point with band energies, 3 runs (9 atoms, 8×8×8 k-mesh, spin-polarised): from 8 s (bands at 11 k-points) to 14 s (bands at 68 k-points) on 4 vCPUs (AMD EPYC), summing to 31 s.", "Together these used 40 vCPU-minutes."]}}